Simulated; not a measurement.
{"formula": "Na2BeBr4", "space_group": "Pnma", "property": "spin–orbit splittings at the band edges", "method": {"name": "r²SCAN with spin–orbit coupling", "program": "dft", "known_error": "In our tests on 11 semiconductors with no atom heavier than tellurium, r²SCAN's split-off energies were typically 5% under the measured ones (in Carrier and Wei, arXiv:cond-mat/0403409), while its gaps are usually too narrow, and its spin splittings have had only one test against measurement (Sakano et al., arXiv:1205.3005)."}, "notes": ["The bands, and so the gap, were made self-consistent with spin–orbit coupling, with no atom moved.", "The crystal has an inversion, which with time reversal keeps every level twofold, so no band's spins are split.", "The remaining notes are on the crystal's structure and ground state.", "The gap of a halide in r²SCAN+rVV10 is typically 25 to 35% too narrow, by our tests."], "values": {"r²SCAN_gap_without_the_coupling_eV": 5.41, "r²SCAN_gap_with_the_coupling_eV": 5.34, "valence_top_at": "Γ", "conduction_bottom_at": "Γ", "valence_spin_splitting_meV": 0, "valence_spin_splitting_coefficient_α_eV_Å": 0, "conduction_spin_splitting_meV": 0, "conduction_spin_splitting_coefficient_α_eV_Å": 0}, "structure": {"cell": {"a": 13.906, "b": 8.428, "c": 6.464}, "sites": [["Na", "4a", 0, 0, 0], ["Na", "4c", 0.2297, 0.25, 0.4781], ["Be", "4c", 0.4089, 0.25, 0.8982], ["Br", "4c", 0.0572, 0.25, 0.7253], ["Br", "4c", 0.4095, 0.25, 0.2346], ["Br", "8d", 0.166, 0.5408, 0.2701]], "relaxed_in": "r²SCAN+rVV10", "starting_structure": "a guess, made by putting other elements into another crystal's structure, and relaxing or resizing it with learned potentials"}, "ground_state": {"method": "r²SCAN+rVV10", "program": "dft", "energy_above_hull_meV_per_atom": 0, "magnetic_order": "none"}, "notes_on_the_results": {"notes": ["Without the coupling, neither edge is a threefold level that lies clear of the other bands, so no split-off energy is given."]}, "run_times": {"this_property": ["r²SCAN single point (28 atoms, 18 k-points): 28 s on 4 vCPUs (Intel Xeon).", "r²SCAN single point (28 atoms, 48 k-points): 16 s on 16 vCPUs (Intel Xeon).", "r²SCAN single point with band energies, 2 runs (28 atoms, 18 k-points): 14 s (bands at 7 k-points) and 42 s (bands at 80 k-points) on 16 vCPUs (Intel Xeon).", "r²SCAN+SOC single point with band energies (28 atoms, 18 k-points, with a search for the band edges over many further k-points): 29 s on 16 vCPUs (Intel Xeon).", "Together these used 29 vCPU-minutes."]}}